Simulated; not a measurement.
{"material": "amorphous Ge₃₀Si₂₃Sb₉S₃₈", "family": "infrared chalcogenide glasses", "design": {"base": "S", "second": "Ge", "second_percent": 30, "third": "Sb", "third_percent": 9, "fourth": "Si", "fourth_percent": 23}, "nominal_atomic_percent": {"Ge": 30.0, "S": 38.0, "Sb": 9.0, "Si": 23.0}, "method": "One cell of this glass, which learned potentials quenched from the melt and DFT then relaxed. One cell's values scatter about the glass's. The melts were cooled under a load, which was chosen to bring six trial glasses near their measured densities. So fast a quench leaves more disorder than a real glass has, and the composition may really crystallise or unmix. VASP then calculated the cells in r²SCAN+rVV10 at one k-point, without spin. A cell counts as relaxed if no force is over 0.15 eV/Å. A learned potential proposes how the ions follow a strain or a field, and directions in which it slides are pinned. That can leave one cell's modulus a fifth too high. The moduli are Voigt's averages, an upper bound. Neighbours are counted within 0.4 Å of the sum of their covalent radii but not across four-membered rings, and their means are over the atoms. The mean bond length averages each kind of bond's median. The formation energy is from the elements' crystals and molecules, whose runs had their own cutoff and k-meshes, with no correction. The electrons' responses are plain r²SCAN's. The spectrum is of independent electrons on a finer mesh, with the empty bands raised by HSE06's shift. Tauc's line is fitted where α is 100,000 to 400,000 per cm. The index is at 1550 nm, from that spectrum alone. The index leaves out the defects' absorption, below the Tauc gap or under 0.25 eV in r²SCAN. A nearly gapless cell's index can be a fifth from the others'.", "check_against_measurements": {"summary": "Against measurements on chalcogenide films and glasses, this method's mean error, and its root-mean-square error in a change, were: density 3% low and 4% (32 cases, and 1 with no value); Young's modulus 14% low and 20% (32 cases); index 7% high and 11% (18 cases); dielectric constant κ 4% high and 24% (8 cases, and 2 with no value); Tauc gap 22% low and 29% (27 cases). Over amorphous materials of all sorts, they were 1% high and 2% for 50 bond lengths, and 1% high and 13% for 53 coordination numbers. Between like materials the Tauc gap did no better than predicting no change. There were too few cases to judge dielectric constant κ. No formation energy or thermal conductivity was compared.", "properties": {"density": {"bar": "met", "least_change_taken_as_resolved": "10%"}, "Young's modulus": {"bar": "missed, with an error in a change of 20%, against a bar of 13% and 44% for predicting no change", "least_change_taken_as_resolved": "22%"}, "refractive index": {"bar": "missed, with an error in a change of 11%, against a bar of 3.5% and 22% for predicting no change", "least_change_taken_as_resolved": "13%"}, "mean bond length": {"bar": "missed, with an error in a change of 2.7% among films, against a bar of 2% and 22% for predicting no change", "least_change_taken_as_resolved": "4%"}, "mean coordination number": {"bar": "missed, with an error in a change of 13% (15% among films), against a bar of 10% and 69% for predicting no change", "least_change_taken_as_resolved": "17%"}}, "failed": {"Tauc gap, between like materials": "an error in a change of 29%, against a bar of 9% and 24% for predicting no change"}}, "atoms_in_the_cell": {"Ge": 30, "S": 38, "Sb": 10, "Si": 23}, "density_g_per_cm3": 3.501, "youngs_modulus_gpa": 42.262, "mean_coordination": 3.129, "mean_bond_length_angstrom": 2.362, "formation_energy_ev_per_atom": -0.205, "bulk_modulus_gpa": 29.093, "shear_modulus_gpa": 16.799, "failures": [], "structure_from_the_learned_potential": {"cubic_cell_side_angstrom": 13.546, "positions_angstrom": {"Ge": [[7.112, 7.493, 3.979], [5.418, 8.117, 8.116], [7.526, 1.197, 2.926], [11.52, 9.125, 12.11], [10.53, 10.687, 8.622], [3.961, 7.984, 6.074], [0.715, 9.852, 7.632], [4.603, 12.454, 0.893], [6.507, 10.896, 3.643], [8.847, 0.272, 4.721], [4.065, 1.157, 5.962], [5.133, 1.328, 3.639], [1.552, 6.379, 4.704], [12.118, 9.569, 4.114], [6.841, 11.725, 13.504], [12.414, 11.872, 5.197], [7.884, 8.094, 7.69], [8.305, 3.504, 2.801], [7.321, 8.615, 11.452], [8.796, 7.458, 9.901], [5.62, 0.711, 7.767], [8.016, 11.622, 5.496], [11.235, 0.267, 4.246], [0.448, 8.925, 11.762], [10.566, 5.369, 12.831], [6.196, 4.429, 1.925], [7.972, 7.834, 0.12], [3.935, 1.159, 13.31], [7.636, 9.203, 2.185], [9.364, 11.916, 10.482]], "S": [[0.335, 3.829, 9.004], [4.714, 6.16, 12.82], [2.18, 7.142, 8.852], [3.94, 7.416, 2.327], [2.363, 2.451, 6.776], [6.381, 2.542, 8.809], [0.79, 12.667, 4.211], [8.616, 1.9, 6.288], [3.358, 3.425, 10.303], [11.737, 1.906, 11.351], [13.275, 5.197, 5.282], [7.455, 4.421, 11.979], [9.593, 3.922, 9.313], [12.19, 7.098, 8.994], [3.763, 8.932, 11.333], [5.839, 1.624, 12.096], [1.08, 0.74, 9.703], [3.336, 10.593, 0.538], [11.455, 1.455, 8.155], [12.247, 4.603, 2.074], [11.701, 0.039, 2.073], [12.7, 5.225, 12.089], [11.73, 2.437, 4.843], [10.625, 8.684, 5.666], [4.127, 0.177, 9.407], [8.659, 0.537, 10.11], [9.968, 5.375, 5.651], [0.911, 11.221, 11.62], [13.504, 10.579, 1.43], [5.801, 9.089, 5.001], [5.344, 6.228, 9.392], [9.615, 10.398, 2.432], [1.422, 2.603, 3.429], [2.627, 10.678, 8.578], [1.293, 13.469, 0.792], [6.887, 4.686, 6.118], [1.518, 3.542, 0.087], [0.907, 6.954, 0.942]], "Sb": [[10.582, 7.648, 0.606], [3.885, 5.358, 5.573], [12.752, 12.025, 7.828], [11.056, 11.705, 12.554], [10.338, 3.187, 0.971], [3.584, 12.035, 5.616], [8.237, 0.472, 0.477], [1.493, 9.032, 5.166], [6.8, 11.171, 10.874], [6.078, 11.705, 7.281]], "Si": [[0.023, 12.564, 2.234], [2.222, 6.152, 2.433], [0.4, 8.261, 9.367], [12.949, 2.012, 9.579], [4.751, 12.528, 3.314], [13.184, 3.625, 3.881], [3.454, 8.871, 9.257], [5.231, 6.065, 3.413], [4.54, 2.65, 1.713], [5.27, 7.394, 11.184], [6.685, 5.728, 13.528], [9.247, 9.916, 6.738], [0.126, 5.076, 0.375], [9.122, 5.258, 10.916], [8.608, 3.764, 5.202], [8.121, 6.448, 5.926], [2.513, 3.812, 1.981], [9.134, 11.603, 0.725], [2.04, 2.5, 8.911], [4.921, 1.969, 10.248], [1.451, 11.436, 0.091], [10.876, 8.586, 9.853], [10.224, 1.914, 9.839]]}}, "structure_relaxed_by_dft": {"cubic_cell_side_angstrom": 13.563, "positions_angstrom": {"Ge": [[7.167, 7.502, 4.019], [5.428, 8.181, 8.159], [7.485, 1.221, 2.957], [11.628, 9.156, 12.088], [10.578, 10.705, 8.613], [4.062, 7.893, 6.109], [0.729, 9.804, 7.621], [4.596, 12.432, 0.846], [6.569, 10.952, 3.682], [8.854, 0.277, 4.707], [4.07, 1.114, 6.007], [5.089, 1.298, 3.647], [1.614, 6.347, 4.707], [11.846, 9.611, 3.912], [6.874, 11.722, 13.525], [12.35, 11.863, 5.104], [7.881, 8.121, 7.707], [8.331, 3.517, 2.829], [7.324, 8.612, 11.459], [8.826, 7.475, 9.899], [5.58, 0.682, 7.843], [8.033, 11.658, 5.553], [11.245, 0.307, 4.237], [0.593, 8.909, 11.847], [10.541, 5.364, 12.851], [6.209, 4.407, 1.918], [7.984, 7.853, 0.122], [3.916, 1.147, 13.299], [7.648, 9.212, 2.202], [9.389, 11.936, 10.463]], "S": [[0.288, 3.828, 8.974], [4.718, 6.159, 12.846], [2.206, 7.17, 8.923], [3.986, 7.401, 2.344], [2.317, 2.372, 6.787], [6.332, 2.552, 8.818], [0.764, 12.639, 4.168], [8.619, 1.892, 6.299], [3.322, 3.452, 10.287], [11.701, 1.996, 11.382], [13.395, 5.127, 5.361], [7.439, 4.471, 11.93], [9.568, 3.93, 9.292], [12.213, 7.156, 8.981], [3.809, 8.972, 11.371], [5.843, 1.729, 12.131], [1.046, 0.772, 9.783], [3.27, 10.58, 0.607], [11.424, 1.421, 8.205], [12.288, 4.636, 2.11], [11.688, 0.052, 2.055], [12.702, 5.305, 12.141], [11.748, 2.463, 4.867], [10.529, 8.694, 5.561], [4.098, 0.171, 9.518], [8.631, 0.553, 10.196], [10.002, 5.384, 5.633], [0.938, 11.257, 11.59], [13.463, 10.614, 1.373], [5.842, 9.103, 5.037], [5.37, 6.24, 9.391], [9.625, 10.467, 2.465], [1.437, 2.582, 3.423], [2.631, 10.719, 8.581], [1.277, 13.493, 0.75], [6.955, 4.697, 6.229], [1.521, 3.563, 0.079], [0.964, 6.96, 0.943]], "Sb": [[10.597, 7.687, 0.563], [3.917, 5.279, 5.551], [12.802, 11.981, 7.724], [11.106, 11.744, 12.506], [10.332, 3.165, 0.987], [3.633, 11.987, 5.602], [8.246, 0.499, 0.508], [1.752, 9.012, 5.223], [6.816, 11.166, 10.89], [6.071, 11.681, 7.318]], "Si": [[0.003, 12.594, 2.189], [2.25, 6.14, 2.438], [0.416, 8.299, 9.432], [12.924, 2.029, 9.61], [4.763, 12.509, 3.281], [13.229, 3.626, 3.887], [3.452, 8.924, 9.305], [5.288, 6.055, 3.421], [4.53, 2.608, 1.7], [5.269, 7.385, 11.199], [6.704, 5.74, 13.532], [9.257, 9.947, 6.764], [0.126, 5.093, 0.408], [9.133, 5.267, 10.9], [8.617, 3.773, 5.242], [8.174, 6.454, 5.969], [2.511, 3.801, 1.977], [9.204, 11.663, 0.694], [1.993, 2.501, 8.924], [4.888, 1.997, 10.288], [1.422, 11.452, 0.048], [10.885, 8.621, 9.876], [10.192, 1.929, 9.866]]}}, "run_times": ["melt and quench on a learned NEP in LAMMPS, and an anneal on PET-MAD-S 1.6, 6 runs (99 to 101 atoms): 1,192 to 1,238 s each on 4 vCPUs (AMD EPYC).", "r²SCAN+rVV10 relaxation in VASP, 6 runs (99 to 101 atoms): 529 to 1,491 s each on 16 vCPUs (AMD EPYC, Intel Xeon).", "r²SCAN response to a field in VASP, 4 runs (99 to 101 atoms): 1,945 to 5,938 s each on 16 vCPUs (AMD EPYC, Intel Xeon).", "r²SCAN+rVV10 force constants in VASP, 4 runs (99 to 101 atoms): 496 to 627 s each on 16 vCPUs (AMD EPYC).", "r²SCAN+rVV10 elastic constants in VASP, 6 runs (99 to 101 atoms): 701 to 1,365 s each on 16 vCPUs (AMD EPYC, Intel Xeon).", "HSE06 levels in VASP, 4 runs (99 to 101 atoms): 128 to 211 s each on 16 vCPUs (AMD EPYC).", "r²SCAN optical spectrum in VASP, 4 runs (99 to 101 atoms): 410 to 617 s each on 16 vCPUs (AMD EPYC, Intel Xeon)."]}